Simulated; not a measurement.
{"formula": "CsYCdBr6", "space_group": "P312", "property": "refractive index and optical absorption", "method": {"name": "r²SCAN+rVV10 by independent particles, moved to HSE06's gap, without excitons, local fields, phonons or spin–orbit coupling", "program": "dft", "known_error": "In our tests on 54 crystals with direct gaps over 1.2 eV, it missed the refractive index measured below the gap by 3% on average, while Abbe numbers were about a quarter too high, and absorption near the edge was often only half the measured."}, "notes": ["The onsets rest on HSE06's gap, which is too narrow in such halides, and leave out excitons, which lower a real edge and so take back part of that error. In our tests on five, that gap lay from 1.5 eV under the measured edge of absorption to 0.3 above it.", "The remaining notes are on the crystal's structure and ground state.", "The gap of a halide in r²SCAN+rVV10 is typically 25 to 35% too narrow, by our tests."], "caution": "Some of these results are doubtful; see the notes after them.", "values": {"refractive_index_at_long_wavelengths": 1.75, "electronic_permittivity": 3.07, "refractive_index_at_589_nm": 1.79, "refractive_index_at_589_nm_by_polarisation": {"across c": 1.8, "along c": 1.78}, "birefringence_at_long_wavelengths": 0.012, "birefringence_at_589_nm": 0.016, "abbe_number": 28, "onset_of_direct_absorption_at_1_per_μm_eV": 4.77, "onset_above_band_gap_eV": 0.11, "onset_of_direct_absorption_at_10_per_μm_eV": 5.12, "direct_absorption_at_589_nm_per_μm": 0, "efficiency_of_an_ideal_solar_cell_0.5_μm_thick_by_direct_absorption_percent": 0.0}, "structure": {"cell": {"a": 7.17, "c": 7.988}, "sites": [["Cs", "1a", 0, 0, 0], ["Y", "1d", "1/3", "2/3", 0.5], ["Cd", "1f", "2/3", "1/3", 0.5], ["Br", "6l", -0.002, 0.3696, 0.7029]], "relaxed_in": "r²SCAN+rVV10", "starting_structure": "a calculated one from the Alexandria database"}, "ground_state": {"method": "r²SCAN+rVV10", "program": "dft", "energy_above_hull_meV_per_atom": 46, "magnetic_order": "none"}, "notes_on_the_results": {"notes": ["Every transition is moved up by 0.68 eV, which makes the least direct gap 4.66 eV, as in HSE06. That is also its band gap.", "The transition across r²SCAN+rVV10's least direct gap, at Γ, is weak: its Kane energy 2|p|²/m is 0.59 eV, as a mean over polarisations (0.89 across c and 0.00 along c). That is summed over the 2 transitions within about 0.03 eV of the lowest. The first transition at that point whose mean Kane energy is 1 eV or more lies 0.25 eV higher.", "Some polarisation reaches 1 per μm at 4.72 eV, and at 5.06 eV all of them do, a spread of 0.34 eV. By axis, it is first reached at 4.72 eV across c and 5.06 eV along c.", "Up to 12 eV, the mean ε₂, smoothed by 0.1 eV, has peaks of 2.2 at 5.4 eV, 3.1 at 6.3 eV, 3.0 at 7.0 eV and 4.8 at 8.2 eV.", "Spin–orbit coupling, which is left out, narrows the least direct gap by 0.13 eV, and may move the onsets by as much."]}, "run_times": {"this_property": ["HSE06 single point with band energies (9 atoms, 3×3×3 k-mesh, bands at 6 k-points): 57 s on 16 vCPUs (Intel Xeon).", "r²SCAN+rVV10 single point with independent-particle optics (9 atoms, 4×4×4 k-mesh, 106 bands, k·p interpolation between the k-points): 41 s on 4 vCPUs (AMD EPYC).", "r²SCAN+rVV10 single point with independent-particle optics (9 atoms, 4×4×4 k-mesh, 1 k-point for the optics, 33 empty bands): 25 s on 4 vCPUs (AMD EPYC).", "Together these used 20 vCPU-minutes."]}}